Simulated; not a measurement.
{"material": "amorphous Sb₃₁As₂₆Se₃₂Te₁₁", "nominal_atomic_percent": {"As": 26.0, "Sb": 31.0, "Se": 32.0, "Te": 11.0}, "how_its_cells_were_made": "A learned potential (a NEP) cooled 6 melts of about 100 atoms (starting temperature 1200 K) at 0.7 K/ps, under 0.3 GPa, and another, PET-MAD, annealed them. VASP, in r²SCAN+rVV10 without spin, then relaxed each glass's atoms and volume at 0 K. The melts were cooled under a load, which was chosen to bring six trial glasses near their measured densities. So fast a quench leaves more disorder than a real glass has, and the composition may really crystallise or unmix.", "cell": "Number 3 of 6. One cell's values scatter about the glass's.", "atoms_in_the_cell": {"As": 26, "Sb": 30, "Se": 32, "Te": 11}, "structure": {"method": "A learned potential's quench, last relaxed in r²SCAN+rVV10 by our DFT code.", "cubic_cell_side_angstrom": 14.461, "positions_angstrom": {"As": [[13.0, 8.21, 0.09], [11.14, 11.38, 13.07], [13.66, 0.02, 12.16], [6.25, 10.63, 3.72], [3.44, 7.89, 11.64], [11.28, 0.33, 12.72], [14.26, 2.36, 12.76], [5.85, 8.77, 13.65], [8.63, 10.84, 1.64], [4.92, 10.65, 1.61], [11.52, 13.24, 0.16], [1.2, 14.28, 9.12], [10.43, 9.82, 0.37], [1.94, 12.07, 10.08], [12.78, 7.91, 2.54], [0.67, 4.97, 3.06], [3.16, 13.34, 11.88], [5.8, 7.02, 11.86], [11.92, 2.57, 13.58], [0.77, 7.49, 2.9], [12.76, 4.79, 2.39], [2.71, 10.2, 2.61], [13.28, 0.0, 9.75], [2.28, 1.04, 11.03], [14.16, 2.67, 8.56], [2.2, 12.4, 3.63]], "Sb": [[8.18, 10.03, 10.71], [2.93, 3.32, 6.45], [11.67, 3.05, 7.48], [9.15, 6.98, 8.28], [6.48, 1.78, 0.6], [1.94, 11.7, 6.23], [4.47, 1.5, 9.55], [14.35, 13.98, 3.04], [0.09, 11.36, 11.86], [11.43, 7.31, 11.3], [4.85, 11.62, 8.58], [8.18, 1.89, 5.43], [9.17, 5.71, 3.89], [12.58, 6.74, 5.74], [9.1, 13.43, 1.3], [9.29, 4.85, 0.03], [13.54, 4.03, 10.79], [9.42, 14.34, 8.74], [1.19, 7.74, 0.24], [2.46, 2.07, 1.87], [7.15, 9.27, 6.49], [6.01, 3.02, 11.48], [10.26, 11.01, 4.05], [4.68, 5.33, 13.63], [5.98, 5.19, 6.05], [12.2, 2.24, 1.72], [12.09, 11.56, 6.71], [0.63, 7.22, 9.44], [7.74, 3.63, 9.2], [4.34, 14.02, 3.23]], "Se": [[9.04, 5.76, 10.6], [10.22, 9.27, 9.19], [6.42, 12.92, 4.3], [4.76, 12.91, 0.94], [10.35, 13.59, 3.6], [9.04, 12.07, 12.09], [4.37, 10.05, 12.19], [1.48, 10.36, 0.53], [1.29, 5.32, 11.12], [1.03, 0.24, 0.73], [10.26, 7.79, 5.14], [7.38, 11.59, 7.89], [3.05, 8.13, 9.29], [6.54, 7.79, 8.52], [11.81, 4.26, 4.52], [4.5, 7.47, 0.76], [11.94, 5.84, 8.15], [7.74, 1.57, 12.79], [6.8, 6.89, 4.28], [3.78, 13.44, 7.03], [5.87, 2.9, 4.7], [9.63, 2.91, 1.83], [10.88, 0.38, 6.73], [9.28, 6.93, 1.53], [4.07, 4.0, 8.72], [6.56, 4.45, 0.81], [7.21, 1.01, 7.79], [1.53, 4.36, 0.89], [14.12, 8.75, 11.5], [8.95, 4.13, 6.41], [3.48, 5.51, 5.21], [0.7, 1.71, 4.05]], "Te": [[13.78, 9.34, 6.8], [12.72, 10.57, 2.68], [5.63, 13.21, 10.82], [10.21, 2.41, 9.98], [4.03, 1.66, 13.76], [12.27, 5.83, 13.66], [14.12, 13.47, 6.22], [4.51, 9.58, 5.51], [9.25, 8.3, 12.87], [0.56, 4.69, 7.13], [12.58, 11.93, 9.79]]}}, "density": {"method": "The volume that VASP's r²SCAN+rVV10 gave after the learned potential's quench.", "known_error": "It was about 4% under the measured density in 32 chalcogenide glasses and films.", "g_per_cm3": 5.23}, "thermal_conductivity": {"method": "Calculated by the harmonic theory of Allen and Feldman, in r²SCAN+rVV10 without spin, by our plane-wave PAW DFT code. That relaxed the cell's atoms again at its volume, to 0.003 eV/Å, and found its force constants by perturbation theory, at 300 eV and Γ. They were interpolated to 4×4×4 wavevectors. The long-ranged forces of the Born charges are left out in this cell, and the levels there are smeared by 0.05 eV. A mode's diffusivity sums its couplings to the others by the heat flux, and we gave that sum's delta function a Gaussian's standard deviation of 0.35 meV, which is four spacings of the lower half of the modes. The modes have Bose–Einstein statistics, and the structure is frozen at every temperature. Anharmonicity, the long free paths of sound waves, any electrons' heat and a film's interfaces are left out.", "known_error": "It usually reads low, and it failed its check on changes. For about 35 chalcogenide glasses and films at room temperature, it gave a median of about 0.75 of the measured value, and 0.6 to 1.15 for eight in ten. Most bulk selenides read about 0.7, as did Ge₂Sb₂Te₅, the best-measured film, while one laboratory's films and two Te-rich glasses mostly read high. It followed the changes among bulk Ge–Ga–Se glasses, but among like tellurides it did worse than assuming none. Other temperatures are unchecked, and many such glasses soften or crystallise below 600 K.", "cautions": ["Some of these results are doubtful; see the notes after them."], "at_300_k_w_per_m_k": 0.15, "along_x_y_and_z_at_300_k_w_per_m_k": [0.148, 0.163, 0.14], "by_temperature_w_per_m_k": {"100 K": 0.139, "150 K": 0.146, "200 K": 0.148, "250 K": 0.15, "300 K": 0.15, "400 K": 0.151, "500 K": 0.151, "600 K": 0.151}, "notes_on_the_results": {"cautions": ["In this cell, some interpolated modes away from Γ are imaginary, and are left out.", "Its response to a field was very uneven, or off by over 10% by the program's estimate, so it was run again without the field."]}}, "run_times": ["r²SCAN+rVV10 relaxation, perturbation theory with a field and Allen–Feldman sums in our DFT code (99 atoms): 1,079 s on 16 vCPUs (AMD EPYC).", "r²SCAN+rVV10 relaxation, perturbation theory and Allen–Feldman sums in our DFT code (99 atoms): 1,022 s on 16 vCPUs (AMD EPYC)."]}